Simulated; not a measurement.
{"formula": "BaPd2Si", "space_group": "Cmcm", "property": "electric field gradients and quadrupole couplings", "method": {"name": "r²SCAN", "program": "our DFT code", "known_error": "In our tests on 74 crystals, 83 quadrupole couplings of various elements lay typically 10% from the measured ones, and within 25% four times in five, though small ones can be far off."}, "notes": ["The gradients are for atoms at rest. Vzz is the tensor's principal value of largest size. A coupling is the size of eQVzz/h, for the isotope's tabulated quadrupole moment Q (Stone, IAEA, INDC(NDS)-0833, 2021).", "The gradient at Pd is what is left of large parts that cancel. In our repeats of gradients over 0.3 × 10²¹ V/m² that passed our other checks, our DFT code's and VASP's sizes differed by over a quarter at 3 of 36 sites of Pd and 12 of 55 of Pt."], "caution": "Some of these results are doubtful; see the notes after them.", "structure": {"cell": {"a": 4.156, "b": 12.402, "c": 7.011}, "sites": [["Ba", "4c", 0, 0.0639, 0.25], ["Pd", "8f", 0, 0.3137, 0.0586], ["Si", "4c", 0, 0.7895, 0.25]], "relaxed_in": "r²SCAN", "starting_structure": "a calculated one from the Open Quantum Materials Database"}, "values": {"sites": {"Ba": {"Vzz_1e21_V_per_m2": -15.2, "asymmetry": 0.63, "Vzz_axis": "along b (towards a neighbouring Si)", "isotope": "137Ba", "quadrupole_coupling_size_MHz": 86.6, "highest_NQR_line_MHz": 46.0}, "Pd": {"Vzz_1e21_V_per_m2": 11.1, "asymmetry": 0.43, "isotope": "105Pd", "quadrupole_coupling_size_MHz": 177, "highest_NQR_line_MHz": 51.4}, "Si": {"Vzz_1e21_V_per_m2": 1.73, "asymmetry": 0.3}}}, "ground_state": {"method": "r²SCAN", "program": "our DFT code", "energy_above_hull_meV_per_atom": 23, "magnetic_order": "none"}, "notes_on_the_results": {"notes": ["At Pd and Si, a coarser mesh of k-points may change the gradient by up to a quarter, or by 0.04 × 10²¹ V/m² where it is small.", "The remaining notes are on the crystal's structure and ground state.", "Another structure of this formula, one from OQMD in space group Pnma, lies 19 meV per atom below the crystal."]}, "run_times": {"this_property": ["Our DFT code, r²SCAN single point with electric field gradients, 2 runs (8 atoms): 13 s (1,050 k-points) and 29 s (2,240 k-points) on 16 vCPUs (Intel Xeon)."]}}